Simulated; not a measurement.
{"formula": "Ti2Ta3Nb2", "space_group": "C2/m", "property": "plasma frequency and Fermi velocity", "method": {"name": "r²SCAN", "program": "The DFT code and BoltzTraP2 26.3.1", "known_error": "In our tests on 28 metals, its plasma frequencies missed the measured ones by 13% in the median and were mostly too high, most of all in the magnets Fe and FeSn, at 1.7 and 2.6 times the measured."}, "notes": ["BoltzTraP2 interpolated the bands from 10218 irreducible k-points. The sums over the Fermi surface are at 300 K, without spin–orbit coupling. The plasma frequency is Drude's, unscreened. All electrons are taken to have one mean free path λ, which isn't calculated. Correlations that make electrons heavier are left out."], "structure": {"cell": {"a": 18.941, "b": 4.643, "c": 2.841, "beta": 95.39}, "sites": [["Ti", "4i", 0.1443, 0, 0.4642], ["Ta", "2a", 0, 0, 0], ["Ta", "4i", 0.2872, 0, 0.8872], ["Nb", "4i", 0.4288, 0, 0.2811]], "relaxed_in": "r²SCAN", "starting_structure": "a calculated one from the Alexandria database"}, "values": {"plasma_frequency_eV": 4.94, "rms_fermi_velocity_1e5_m_per_s": 3.47, "resistivity_times_mean_free_path_1e-16_ohm_m2": 7.57, "lowest_plasma_frequency_eV": 4.7, "highest_plasma_frequency_eV": 5.31, "resistivity_times_mean_free_path_along_best_axis_1e-16_ohm_m2": 6.7, "resistivity_times_mean_free_path_along_worst_axis_1e-16_ohm_m2": 8.16}, "ground_state": {"method": "r²SCAN", "program": "dft", "energy_above_hull_meV_per_atom": 43, "magnetic_order": "none"}, "notes_on_the_results": {"notes": ["The plasma frequency is 5.31 eV normal to the ab plane, 4.78 along b and 4.70 along a, with a root mean square of 4.94. On their own k-mesh, these sums have 1.38 states per eV and atom at the Fermi level.", "The resistivity times λ is 6.70 × 10⁻¹⁶ Ω m² at 2° from the normal to the ab plane, 8.04 along b and 8.16 at 2° from a, with a harmonic mean of 7.57."]}, "run_times": {"this_property": ["r²SCAN single point with band energies, 15 runs (7 atoms, 378 k-points): from 9 s (bands at 173 k-points) to 23 s (bands at 1,703 k-points) on 16 vCPUs (AMD EPYC), summing to 4.3 min.", "BoltzTraP2, band interpolation and Boltzmann transport, 3 runs (7 atoms, 9 bands): from 4 s (457 irreducible k-points) to 11 s (1,243 irreducible k-points) on 4 vCPUs (AMD EPYC), summing to 20 s.", "BoltzTraP2, band interpolation and Boltzmann transport, 2 runs (7 atoms, 9 bands): 59 s (3,581 irreducible k-points) and 9.0 min (10,218 irreducible k-points) on 32 vCPUs (AMD EPYC).", "Together these used 6.5 vCPU-hours."]}}